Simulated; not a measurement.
{"formula": "Y4C7", "space_group": "P2_1/c", "property": "point defect", "of": {"defect": "C vacancy", "site": ["C", "4e", 0.2084, 0.1169, 0.95]}, "method": {"name": "DD-RSH-CAM supercell at one k-point, with the atoms held where r²SCAN left them after a search in PBEsol, and corrected for its size", "program": "VASP 6.6.1, with our DFT code for the band gap and the permittivities, and pydefect 0.10.1 for the correction"}, "notes": ["The remaining notes are on the crystal's structure and ground state.", "In an intermetallic compound, boride, carbide or silicide of a transition metal, the gap in r²SCAN can be too wide as well as too narrow."], "caution": "Some of these results are doubtful; see the notes after them.", "structure": {"cell": {"a": 3.708, "b": 12.607, "c": 13.778, "beta": 98.74}, "sites": [["Y", "4e", 0.1247, 0.0392, 0.3817], ["Y", "4e", 0.1326, 0.1959, 0.7896], ["Y", "4e", 0.2642, 0.7373, 0.4924], ["Y", "4e", 0.3008, 0.015, 0.1077], ["C", "4e", 0.1674, 0.6405, 0.3243], ["C", "4e", 0.2084, 0.1169, 0.95], ["C", "4e", 0.2456, 0.1101, 0.5484], ["C", "4e", 0.3033, 0.6515, 0.243], ["C", "4e", 0.3749, 0.671, 0.1521], ["C", "4e", 0.4099, 0.5837, 0.7714], ["C", "4e", 0.4147, 0.1043, 0.6396]], "relaxed_in": "r²SCAN", "starting_structure": "a calculated one from the Materials Project"}, "values": {"host_band_gap_eV": 1.12, "stable_charges": null, "transition_levels": [{"charges": "+3/+2", "above_valence_band_eV": 0.25, "below_conduction_band_eV": 0.87}, {"charges": "+2/+1", "above_valence_band_eV": null, "below_conduction_band_eV": null}, {"charges": "+1/0", "above_valence_band_eV": null, "below_conduction_band_eV": null}]}, "ground_state": {"method": "r²SCAN", "program": "our DFT code", "energy_above_hull_meV_per_atom": 0, "magnetic_order": "none"}, "notes_on_the_results": {"notes": ["Charges from +4 to −2 were calculated, in a supercell of 132 atoms whose images lie 11.1 Å apart. There, at one mean-value k-point, away from Γ, VASP relaxed 14 defect structures with PBEsol, and then, with r²SCAN, the best at each charge that the defect held. A relaxation stops, often at its first step in the second functional, once it is predicted to gain under 4 meV more in the first or 8 meV in the second, and that gain is counted. One that runs out of steps may have up to 50 meV left. The size correction (after Kumagai and Oba) uses a static permittivity of 27 to 36 by axis. Of three sites it is on the one that is lowest at a charge of 0, by 0.28 and 0.55 eV in PBEsol. Its other charges were started only there, and on another site its levels may differ. Of the seven sites that C has, only three were calculated.", "VASP then ran DD-RSH-CAM on three of the defect's structures and on the perfect cell, with the atoms held. Those are the states that were stable in r²SCAN or might become so, and the hybrid hasn't tested any other charge. The valence-band top is the perfect cell's highest level, moved by r²SCAN's step from its k-point to the true top, and the gap of 1.1 eV is DD-RSH-CAM's by our DFT code. DD-RSH-CAM's share of exact exchange falls from 100% at short range to 9% at long range, which is the inverse of the crystal's electronic permittivity, and is half way between at 0.4 Å.", "As the Fermi level rises through the gap, the defect's charge seems to go from +3 to +2, then +1, then 0. (+3/+2) lies 0.25 eV above the valence-band top and 0.87 eV below the conduction-band bottom. (+2/+1) isn't settled: at a charge of +1, its electron might trap itself in so polar a crystal, and no distortion that would trap it was calculated. (+1/0) isn't settled: at a charge of +1, its electron might trap itself in so polar a crystal, and no distortion that would trap it was calculated. It isn't known whether the defect can turn negative.", "Counting from the valence-band top, the study from r²SCAN's energies, in HSE06's gap of 1.2 eV, has (+3/+2) at 0.31 eV; (+2/+1) not settled; (+1/0) not settled. That puts (+3/+2) 0.87 eV below HSE06's conduction-band bottom. Not all of that study's levels are settled.", "At a charge of +2, its 6 nearest Y (at first 2.40 to 2.67 Å away) move about 0.15 Å outwards. At a charge of +3, with one unpaired electron and 76% of the atoms' spin on six Y, its 6 nearest Y (at first 2.40 to 2.67 Å away) move about 0.25 Å outwards.", "That near the valence-band top, and at so high a charge, (+3/+2) may not lie in the gap at all, given the error of the correction for the cell's size.", "The study in r²SCAN has these doubts, which the hybrid hasn't tested. A separate search, for the crystal's doping limits, found this defect lower, with a formation energy at the valence-band top of 2.13 eV at a charge of −1 and 3.35 eV at −2, though perhaps on another site. So a stable charge or a level may be missing or wrong here."], "on_the_method": {"known_error": "This sort of defect wasn't checked systematically, but donors' levels deeper than 0.1 eV were 0.4 eV from measured ones on average, and anion vacancies' 0.2 eV."}}, "run_times": {"this_property": ["Our DFT code, r²SCAN DFPT permittivity and Born charges with their ground state (44 atoms, 40 k-points, further k-points of its own for the field's response): 3.6 min on 16 vCPUs (AMD EPYC).", "Our DFT code, RPA@r²SCAN dielectric matrix at one q-point with its ground state (44 atoms, 3 k-points, 2,655 empty bands, 100 eV screening cutoff): 4.5 min on 16 vCPUs (AMD EPYC).", "Our DFT code, DD-RSH-CAM single point (44 atoms, 28 k-points): 4.8 min on 32 vCPUs (AMD EPYC).", "Our DFT code, DD-RSH-CAM's screened stand-in single point with band energies (44 atoms, 28 k-points, bands at 6 k-points): 12 min on 32 vCPUs (AMD EPYC).", "Our DFT code, r²SCAN single point (44 atoms, 16 k-points): 45 s on 4 vCPUs (Intel Xeon Platinum 8259CL).", "Our DFT code, HSE06 single point with band energies (44 atoms, 28 k-points, bands at 6 k-points): 8.2 min on 32 vCPUs (AMD EPYC).", "Our DFT code, r²SCAN single point with band energies (44 atoms, 32 k-points, bands at 4 k-points): 17 s on 16 vCPUs (AMD EPYC).", "Our DFT code, r²SCAN DFPT Γ-point phonons, permittivity and Born charges with their ground state (44 atoms, 40 k-points, further k-points of its own for the field's response): 7.5 min on 16 vCPUs (AMD EPYC).", "pydefect, finite-size charge corrections, 17 runs: 2 to 4 s each on 4 vCPUs, summing to 52 s.", "Its runs, timed or not, include those on the perfect crystal, and the semilocal search for the defect's structures."]}}